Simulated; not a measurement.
{"formula": "Ba6Te5", "space_group": "C2/m", "property": "orbital make-up of the electronic states", "method": {"name": "r²SCAN+rVV10, with Löwdin's projections of the states", "program": "our DFT code", "known_error": "In our tests on 61 crystals, our DFT code and VASP agreed within 0.05 eV on a centre and 1 point on a share nine times in ten, but another choice of orbitals often changes a share by 10 to 60% of itself, and typically moves a centre by 0.1 eV, or by 0.3 for an early metal's d and 0.7 for a metal's p."}, "notes": ["Our DFT code projects the states on free atoms' orbitals, made orthogonal by Löwdin's method, and our own script averages over energy, so counts and shares are approximate.", "A shell's centre is the mean energy of the middle 80% of its filled states, over all its element's atoms, and its marks are the means around their 10% and 90% points. Its count includes its share of the bonds, so a formally empty shell has one too.", "Energies are from the Fermi level, and states are counted down to −17 eV. A shell may have gaps between its marks, so its centre is a mean and needn't be a level. Weight in a distant band can pull a mark far out, and the centre too.", "Densities of states are of both spins, and are converged to about 5%, except beside narrow peaks and in dips. Those at the Fermi level are averaged over about 0.1 eV, so beside a steep edge they take in its tail.", "The rest of the states lies in shells that aren't named, such as most elements' outer s, or in no orbital, as between the atoms. Most metals' empty p shells aren't projected on, so their neighbours' counts and shares take in part of that weight.", "The empty d shell of Ba is projected on for the shares, and not for the counts.", "The d shell of Ba is wide enough to take in part of the neighbours' states, so its weight at the Fermi level can be too high.", "These states are calculated without spin–orbit coupling, which would split Ba 5p and Te 5p."], "caution": "The crystal's structure or ground state is in some doubt; see the notes after the results.", "structure": {"cell": {"a": 8.535, "b": 14.782, "c": 8.534, "beta": 109.45}, "sites": [["Ba", "4i", 0.2459, 0, 0.7529], ["Ba", "8j", 0.2462, 0.1692, 0.247], ["Te", "2a", 0, 0, 0], ["Te", "4g", 0, 0.3342, 0], ["Te", "4h", 0, 0.1669, 0.5]], "relaxed_in": "r²SCAN+rVV10", "starting_structure": "a calculated one from the Alexandria database"}, "values": {"filled_shells": {"Ba 5p": {"electrons_per_atom": 6.0, "centre_eV": -14.86, "lower_mark_eV": -15.1, "upper_mark_eV": -14.5}, "Te 5s": {"electrons_per_atom": 1.9, "centre_eV": -11.63, "lower_mark_eV": -12.8, "upper_mark_eV": -11.4}, "Te 5p": {"electrons_per_atom": 5.4, "centre_eV": -3.34, "lower_mark_eV": -4.0, "upper_mark_eV": -2.9}}, "states_at_the_fermi_level_per_eV_per_atom": 0.47, "mean_states_per_eV_per_atom_in_ranges_from_the_fermi_level": {"−1.5 to 0 eV": 0.12, "−0.3 to 0 eV": 0.29, "0 to 0.3 eV": 0.68, "0 to 1.5 eV": 0.72}, "shares_at_the_fermi_level_percent": {"Ba 5d": 81, "Te 5p": 3, "Te 5s": 1, "the rest": 16}, "states_at_the_fermi_level_per_eV_per_atom_of_its_element": {"Ba 5d": 0.7, "Te 5s": 0.01, "Te 5p": 0.027}}, "ground_state": {"method": "r²SCAN+rVV10", "program": "our DFT code", "energy_above_hull_meV_per_atom": 42, "magnetic_order": "ferromagnetic", "kind_of_order_is_decided_in_this_method": false}, "notes_on_the_results": {"notes": ["Within 1.5 eV of the Fermi level the density of states, per eV and atom and averaged over about 0.1 eV, is highest (0.90) at the upper end of that range. Unaveraged, it is under 0.002, as in a gap or a very light band, from about −2.58 to −1.23 eV.", "The remaining notes are on the crystal's structure and ground state.", "The magnetic order is undecided, since no order with opposed spins was tried. DFT often gives a metal weak moments that the real one lacks, so this one's may not be real."]}, "run_times": {"this_property": ["Our DFT code, r²SCAN+rVV10 single point with density of states, 2 runs (11 atoms, 5×5×5 k-mesh, 800-point k-mesh for the density of states, spin-polarised): 4.3 to 4.4 min each on 16 vCPUs (AMD EPYC).", "Of these, the runs added for the analysis of the shells (methods run: r²SCAN+rVV10) used 71 vCPU-minutes.", "Of these, the runs added for the analysis of the Fermi level (methods run: r²SCAN+rVV10) used 68 vCPU-minutes.", "A calculation may also rest on runs that weren't added for it."]}}